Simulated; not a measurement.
{"formula": "Th5Ge4As", "space_group": "I4/m", "property": "Bader charges", "method": {"name": "r²SCAN, with Bader's analysis of the density", "program": "our DFT code", "known_error": "In our tests on over 100 crystals, our DFT code's and VASP's mean charges of an element differed by 0.01 e in the median, and by about 0.3 e at most, in perchlorates, where our DFT code's match a calculation with all the electrons."}, "notes": ["A Bader charge is not an oxidation state: in a salt it's usually smaller, and in an alloy it also counts how the atoms share the space.", "Our own script averages the atoms' charges, and gives any maximum of the density on a bond between two like atoms of a non-metal or metalloid to those atoms.", "Electrons between the atoms, as in an electride, count as an atom's unless the density has a maximum there.", "The values leave out spin–orbit coupling."], "structure": {"cell": {"a": 9.62, "c": 6.079}, "sites": [["Th", "2a", 0, 0, 0], ["Th", "8h", 0.1987, 0.3998, 0], ["Ge", "8h", 0.1004, 0.7012, 0], ["As", "2b", 0, 0, 0.5]], "relaxed_in": "r²SCAN", "starting_structure": "a calculated one from the Alexandria database"}, "values": {"mean_charges_e": {"Th": 1.8, "Ge": -1.82, "As": -1.73}, "mean_basin_volumes_Å3": {"Th": 24.6, "Ge": 31.8, "As": 31.2}}, "ground_state": {"method": "r²SCAN", "program": "our DFT code", "energy_above_hull_meV_per_atom": 0, "magnetic_order": "none"}, "run_times": {"this_property": ["Our DFT code, r²SCAN single point with Bader charges (10 atoms, 320 k-points): 43 s on 4 vCPUs (Intel Xeon)."]}}